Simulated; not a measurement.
{"formula": "ZnSiO3", "space_group": "Ibam", "property": "elastic stiffness", "method": {"name": "r²SCAN, from the stresses under strains of about 1% with the atoms relaxed, at 0 K", "program": "dft", "known_error": "In our tests of r²SCAN on semiconductors and insulators without moments, the bulk modulus was typically 6% from the measured one (167 crystals), and the shear modulus 4%, mostly too high (57)."}, "notes": ["The constants are the independent ones, in Voigt's notation, with x along a and y in the plane of a and b.", "The remaining notes are on the crystal's structure and ground state.", "The gap in r²SCAN is typically 20 to 30% too narrow, by our tests."], "caution": "Some of these results are doubtful; see the notes after them.", "structure": {"cell": {"a": 9.385, "b": 9.625, "c": 5.469}, "sites": [["Zn", "8g", 0, 0.1886, 0.25], ["Si", "8j", 0.2084, 0.4179, 0], ["O", "8f", 0.3347, 0, 0.25], ["O", "8j", 0.12, 0.8963, 0], ["O", "8j", 0.1189, 0.274, 0]], "relaxed_in": "r²SCAN", "starting_structure": "a calculated one from the Alexandria database"}, "values": {"bulk_modulus_GPa": null, "shear_modulus_GPa": null, "young_modulus_GPa": null, "poisson_ratio": null, "elastically_stable": false, "elastic_constants_GPa": {"C11": 113, "C12": 26.6, "C13": 25.9, "C22": 31.5, "C23": 28.2, "C33": 240, "C44": 23.4, "C55": -11.7, "C66": 54.1}, "density_g_per_cm3": 3.8}, "measured": ["Measured on ZnSiO3 (amorphous): density 3.86 g/cm³ (glass)."], "ground_state": {"method": "r²SCAN", "program": "dft", "energy_above_hull_meV_per_atom": 39, "magnetic_order": "none"}, "notes_on_the_results": {"notes": ["The crystal is mechanically unstable, and has no moduli: the strain ε₅ lowers its energy.", "The remaining notes are on the crystal's structure and ground state.", "The crystal's relaxation moved far from the starting structure.", "Another structure of this formula, a measured one (COD 2106565) in space group C2/c, lies 11 meV per atom below the crystal."]}, "run_times": {"this_property": ["r²SCAN relaxation in a fixed cell for the elastic constants, 7 runs (20 atoms, 81 k-points): from 7 s (1 step) to 16 s (6 steps) on 16 vCPUs (AMD EPYC), summing to 95 s."]}}